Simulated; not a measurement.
{"formula": "Sr5CaZn6", "space_group": "Cmmm", "property": "plasma frequency and Fermi velocity", "method": {"name": "r²SCAN", "program": "Our DFT code and BoltzTraP2 26.3.1", "known_error": "In our tests on 28 metals, its plasma frequencies missed the measured ones by 13% in the median and were mostly too high, most of all in the magnets Fe and FeSn, at 1.7 and 2.6 times the measured."}, "notes": ["BoltzTraP2 interpolated the bands from 1881 irreducible k-points. The sums over the Fermi surface are at 300 K, without spin–orbit coupling. The plasma frequency is Drude's, unscreened. All electrons are taken to have one mean free path λ, which isn't calculated. Correlations that make electrons heavier are left out."], "values": {"plasma_frequency_eV": 4.24, "rms_fermi_velocity_1e5_m_per_s": 5.4, "resistivity_times_mean_free_path_1e-16_ohm_m2": 16.6, "lowest_plasma_frequency_eV": 3.93, "highest_plasma_frequency_eV": 4.49, "resistivity_times_mean_free_path_along_best_axis_1e-16_ohm_m2": 15.8, "resistivity_times_mean_free_path_along_worst_axis_1e-16_ohm_m2": 18.0}, "structure": {"cell": {"a": 5.439, "b": 16.335, "c": 7.675}, "sites": [["Sr", "2a", 0, 0, 0], ["Sr", "4i", 0, 0.3321, 0], ["Sr", "4j", 0, 0.3336, 0.5], ["Ca", "2d", 0, 0, 0.5], ["Zn", "4l", 0, 0.5, 0.2623], ["Zn", "8n", 0, 0.1624, 0.2574]], "relaxed_in": "r²SCAN", "starting_structure": "a calculated one from the Alexandria database"}, "ground_state": {"method": "r²SCAN", "program": "our DFT code", "energy_above_hull_meV_per_atom": 47, "magnetic_order": "none"}, "repeats": [{"of": "a sum over the Fermi surface", "report": ["Fermi surface at 300 K, on the structure that our DFT code relaxed, by BoltzTraP2 on VASP's bands in r²SCAN without spin–orbit coupling.", "The plasma frequency is 4.54 eV along c, 4.38 along b and 4.03 along a, with a root mean square of 4.32. The root-mean-square velocity is 5.47 × 10⁵ m/s. On its own k-mesh and at 300 K, this sum has 0.68 states per eV and atom at the Fermi level.", "With one mean free path for all electrons, the resistivity times that path is 15.5 × 10⁻¹⁶ Ω m² along c, 15.7 along b and 17.5 along a, with a harmonic mean of 16.2.", "Each run chooses its own uniform k-mesh, which here has 38,400 points, so part of any difference from another run may be the mesh's.", "A check of the slopes at some points suggests that the interpolation makes the plasma frequency about 5% too low."], "run_times": {"this_calculation": ["BoltzTraP2, band interpolation and Boltzmann transport, 5 runs (12 atoms, 10 bands): from 6 s (50 irreducible k-points) to 27 s (1,881 irreducible k-points) on 4 vCPUs, summing to 59 s.", "BoltzTraP2, band interpolation and Boltzmann transport (12 atoms, 10 bands, 5,421 irreducible k-points): 2.2 min on 32 vCPUs (AMD EPYC)."]}}], "notes_on_the_results": {"notes": ["The plasma frequency is 4.49 eV along c, 4.30 along b and 3.93 along a, with a root mean square of 4.24. On their own k-mesh, these sums have 0.67 states per eV and atom at the Fermi level.", "The resistivity times λ is 15.8 × 10⁻¹⁶ Ω m² along c, 16.1 along b and 18.0 along a, with a harmonic mean of 16.6."]}, "run_times": {"this_property": ["Our DFT code, r²SCAN single point with band energies, 9 runs (12 atoms, 144 k-points): from 10 s (bands at 50 k-points) to 72 s (bands at 1,881 k-points) on 16 vCPUs (AMD EPYC), summing to 4.0 min.", "BoltzTraP2, band interpolation and Boltzmann transport, 5 runs (12 atoms, 10 bands): from 5 s (50 irreducible k-points) to 26 s (1,881 irreducible k-points) on 4 vCPUs (AMD EPYC), summing to 54 s.", "Together these used 67 vCPU-minutes."]}}